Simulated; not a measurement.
{"formula": "PbHfO3", "space_group": "Pbam", "property": "the electronic and static permittivities, Born charges and optical vibrations at Γ", "method": {"name": "the dielectric response, starting from the crystal as relaxed in r²SCANh", "program": "our DFT code", "run_in": "r²SCANh", "by_quantity": ["birefringence: r²SCANh, of the electrons alone, at long wavelengths; in size", "refractive index: r²SCANh, of the electrons alone, at long wavelengths"], "in_general": "Perturbation theory gives the electronic permittivity and, except in most magnets, the Born charges. Where it can't take the ground state's functional, another stands in. Harmonic vibrations give the ions' part. Against measurements, r²SCAN's electronic permittivity was typically 5% off (HSE06's 2%), at worst 31% high or 66% low, and the top frequency 3%. Across 120 crystals, r²SCAN's static permittivity was typically 4% off below 20, and 21% above. Our DFT code gives the electrons' response and force constants. A repeat uses VASP. Our own scripts take slopes where runs give only forces or Berry phases, impose symmetry and sum rules, find the modes, and apply Gonze and Lee's formulas.", "caveats": ["Our DFT code calculated the response to a field and the vibrations at Γ by perturbation theory in r²SCANh, for the relaxed crystal. The force constants come from a coarser k-mesh than usual, and are corrected by the change that r²SCAN shows between the two. The field's k-mesh was a little too coarse. So the response is corrected by two thirds of the change that r²SCAN shows from that mesh to a converged one, since HSE06's electronic permittivity changed by about that share in our tests."]}, "values": {"electronic_permittivity": 5.23, "static_permittivity": 93.8, "refractive_index": 2.287, "birefringence": 0.038, "lowest_optical_vibration_at_Γ_in_cm⁻¹": 31, "highest_vibration_at_Γ_without_the_longitudinal_shift_in_cm⁻¹": 810, "highest_vibration_at_Γ_with_the_longitudinal_shift_in_cm⁻¹": 810}, "structure": {"cell": {"a": 5.863, "b": 11.719, "c": 8.174}, "sites": [["Pb", "4g", 0.2044, 0.1305, 0], ["Pb", "4h", 0.1972, 0.1248, 0.5], ["Hf", "8i", 0.241, 0.3763, 0.2504], ["O", "4e", 0, 0, 0.2928], ["O", "4f", 0, 0.5, 0.2674], ["O", "4g", 0.2024, 0.9009, 0], ["O", "4h", 0.2262, 0.8469, 0.5], ["O", "8i", 0.0299, 0.2389, 0.2227]], "relaxed_in": "r²SCANh", "starting_structure": "a measured one from the Crystallography Open Database"}, "notes_on_the_results": {"notes": ["Our DFT code calculated the response to a field and the vibrations at Γ by perturbation theory in r²SCANh, for the relaxed crystal. The force constants come from a coarser k-mesh than usual, and are corrected by the change that r²SCAN shows between the two. The field's k-mesh was a little too coarse. So the response is corrected by two thirds of the change that r²SCAN shows from that mesh to a converged one, since HSE06's electronic permittivity changed by about that share in our tests. Uncorrected, its mean is 5.07.", "Electronic permittivity ε∞, with the ions held: 5.13 along a, 5.31 along b and 5.25 along c, with a mean of 5.23. Well below the gap and above the vibrations, the mean gives a refractive index of 2.287, and the birefringence is 0.038.", "Born charges in e, as means over directions, with their range over an element's sites: Pb +3.43 to +3.53, Hf +5.57, O −3.08 to −3.00.", "Static permittivity, with the ions free and the cell held: 42.8 along a, 137 along b and 102 along c, with a mean of 93.8. Of the 88.6 that the ions add to the mean, 24.6 comes from the vibration at 58 cm⁻¹ (kinetic energy 47% Pb, 31% O and 23% Hf), 20.6 from that at 42 cm⁻¹ (79% Pb and 14% O) and 9.03 from that at 53 cm⁻¹ (73% Pb, 16% Hf and 11% O). The lowest vibration that adds 0.1 or more is at 35 cm⁻¹ (73% Pb and 26% O), and adds 0.49. The polar vibrations' mean frequency, weighted by what each adds and taken over inverse squares, is 60 cm⁻¹.", "Optical vibrations at Γ, without the longitudinal shift, run from 31 to 810 cm⁻¹, and number 117. The lowest one's kinetic energy is 85% Pb, and the highest one's 100% O. With the field that a long polar wave brings, the polar vibrations reach 786 cm⁻¹ at most, so the highest frequency is still the 810 of one that isn't polar."]}, "run_times": {"this_calculation": ["Our DFT code, r²SCANh DFPT Γ-point phonons with their ground state (40 atoms, 8 k-points): 81 min on 32 vCPUs (Intel Xeon).", "Our DFT code, r²SCAN DFPT Γ-point phonons with their ground state, 2 runs (40 atoms): 13 min (8 k-points) and 21 min (16 k-points) on 16 vCPUs (AMD EPYC).", "Our DFT code, r²SCANh single point (40 atoms, 4 k-points): 2.4 min on 16 vCPUs (Intel Xeon).", "Our DFT code, r²SCANh DFPT permittivity and Born charges with their ground state (40 atoms, 4 k-points): 13 min on 16 vCPUs (Intel Xeon).", "Our DFT code, r²SCAN DFPT permittivity and Born charges with their ground state, 2 runs (40 atoms): 2.0 min (4 k-points) and 15 min (16 k-points, 256-point k-mesh for the field's response in a reduced basis) on 16 vCPUs (AMD EPYC).", "Together these used 61 vCPU-hours."]}}